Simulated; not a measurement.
{"material": "amorphous Si₀.₆Hf₀.₄O₁.₄₅N₀.₃₆ on GaN", "family": "amorphous insulators on GaN and silicon carbide", "design": {"channel": "GaN", "host": "Si", "guest": "Hf", "share": 0.4, "nitrogen": 0.2}, "what": "band alignment of amorphous Si₀.₆Hf₀.₄O₁.₄₅N₀.₃₆ on GaN(0001)", "method": "The line-up is the mean of 10 stacks in r²SCAN, and the insulator's edges are the median of 6 vibrating cells in dielectric-dependent PBE0. All were quenched with the learned potential PET-MAD. The channel's edges are HSE06's, with spin–orbit coupling. The code is our DFT code, but for the channel's lattice and spin–orbit shift and the permittivity, which are VASP's. The interfaces are abrupt, with no interlayer. A stack has a gap if r²SCAN gives it over 0.3 eV at its one k-point. The others are averaged in, and the barriers are unsound if they are the majority. The optical permittivity is from r²SCAN in VASP.", "check_against_measurements": {"summary": "Barriers for holes were compared with 18 photoemission values from three groups, mostly of simple oxides on GaN. A change of insulator within one group's values was 0.63 eV off, against 1.03 eV for predicting no change, but among the metal oxides alone it was hardly better than predicting no change. Barriers for electrons failed the same check (1.6 eV off, no better than no change), and oxynitrides, the interface's own dipole and the other properties are unchecked.", "properties": {"barrier for holes": {"bar": "missed, with an error in a change of 0.63 eV, where 0.5 was allowed and predicting no change gives 1.03", "least_change_taken_as_resolved": "0.65 eV"}}, "failed": {"barrier for electrons": "an error in a change of 1.63 eV, against a bar of 0.50 and 1.60 for predicting no change"}}, "known_limit": "Against 12 measured cases on GaN and SiC, ten of this method's conduction edges were within about 0.8 eV, as often high as low. MgO's was about 3 eV too low, and that of an oxide of Al and Ti 1.5 eV too high. So a change in the barrier for electrons between insulators was no better than predicting none.", "caveats": ["By our own rule, a cell is partly crystallised if its cations' strongest Bragg peak is over half a perfect crystal's. Glassy ones have 0.15 to 0.4 of it, and some lie between.", "The hybrid's gaps of these glasses can miss those of real films by about 2 eV either way. Silica's is 9.9 eV against a measured 8.9 (Afanas'ev and Stesmans, 2000), and MgO's barriers on GaN are 2.3 eV for holes and 0.1 for electrons, against a measured 1.2 and 2.8 (Supardan and colleagues, 2019)."], "against_photoemission": "This very pair wasn't compared. In the check's SiO₂ on GaN, the barrier for holes is within 0.1 eV of the median of 2 series of measurements (whose values span 1.2 eV). Nitrogen moves the valence edge, and this design may miss by another amount.", "percent_of_stacks_with_a_gap": 80.0, "channel_gap_ev": 3.154, "values": {"electron_barrier_ev": 2.65, "hole_barrier_ev": 0.5, "insulator_gap_ev": 6.304, "density_g_cm3": 4.781, "optical_permittivity": 3.08}, "standard_errors_of_sampling": {"electron_barrier_ev": 0.151, "hole_barrier_ev": 0.148, "insulator_gap_ev": 0.152, "density_g_cm3": 0.143, "optical_permittivity": 0.065}, "partly_crystallised_but_counted_with_the_rest": {"stacks": "0 of 10", "cells_of_the_glass": "0 of 6"}, "definitions": "The barrier for holes is the channel's valence edge less the insulator's, and that for electrons is the insulator's conduction edge less the channel's. By our own rule, the glass's valence edge passes over one filled level for every 20 anions, which in oxides usually puts it 0.2 to 0.7 eV under the highest, and with nitrogen can put it further. Its conduction edge passes over up to as many empty levels that are spread over fewer than ten atoms.", "run_times": ["r²SCAN and HSE06 on the channel's crystal in our DFT code (4 atoms): 11 s on 16 vCPUs (Intel Xeon).", "melt, quench and vibrations of the glass with PET-MAD, 6 runs (113 atoms): 1,573 to 2,464 s each on 4 vCPUs (AMD EPYC, Intel Xeon).", "r²SCAN relaxation of the glass in our DFT code, 6 runs (113 atoms): 252 to 396 s each on 16 vCPUs (AMD EPYC).", "levels of the glass in our DFT code, once with HSE06 and twice with dielectric-dependent PBE0, 6 runs (113 atoms): 564 to 727 s each on 16 vCPUs (AMD EPYC, Intel Xeon).", "melt and quench of the insulator on the channel with PET-MAD, 10 runs (289 atoms): 620 to 1,483 s each on 16 vCPUs (AMD EPYC, Intel Xeon).", "r²SCAN relaxation of the stack in our DFT code, 10 runs (379 atoms): 554 to 1,099 s each on 16 vCPUs (AMD EPYC, Intel Xeon)."]}